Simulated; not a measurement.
{"formula": "Sc2MnZn6", "space_group": "P-3m1", "property": "plasma frequency and Fermi velocity", "method": {"name": "r²SCAN", "program": "The DFT code and BoltzTraP2 26.3.1", "known_error": "In our tests on 28 metals, its plasma frequencies missed the measured ones by 13% in the median and were mostly too high, most of all in the magnets Fe and FeSn, at 1.7 and 2.6 times the measured."}, "notes": ["BoltzTraP2 interpolated the bands from 1698 irreducible k-points. The sums over the Fermi surface are at 300 K, without spin–orbit coupling. The plasma frequency is Drude's, unscreened. All electrons are taken to have one mean free path λ, which isn't calculated. Correlations that make electrons heavier are left out.", "These are the figures of the magnetic order that is given, and can change much with that order.", "The remaining notes are on the crystal's structure and ground state.", "r²SCAN can give a metal moments that are too large, or that the real one lacks, and can choose the wrong order."], "values": {"plasma_frequency_eV": 3.97, "rms_fermi_velocity_1e5_m_per_s": 3.98, "resistivity_times_mean_free_path_1e-16_ohm_m2": 13.5, "lowest_plasma_frequency_eV": 2.64, "highest_plasma_frequency_eV": 4.48, "resistivity_times_mean_free_path_along_best_axis_1e-16_ohm_m2": 10.8, "resistivity_times_mean_free_path_along_worst_axis_1e-16_ohm_m2": 27.2}, "structure": {"cell": {"a": 5.431, "c": 5.746}, "sites": [["Sc", "2d", "1/3", "2/3", 0.1293], ["Mn", "1a", 0, 0, 0], ["Zn", "6i", 0.1769, 0.8231, 0.6674]], "relaxed_in": "r²SCAN", "starting_structure": "a calculated one from the Alexandria database"}, "ground_state": {"method": "r²SCAN", "program": "dft", "energy_above_hull_meV_per_atom": 67, "magnetic_order": "antiferromagnetic"}, "notes_on_the_results": {"notes": ["The plasma frequency is 4.48 eV in the ab plane and 2.64 along c, with a root mean square of 3.97. On their own k-mesh, these sums have 0.62 states per eV and atom at the Fermi level.", "The resistivity times λ is 10.8 × 10⁻¹⁶ Ω m² in the ab plane and 27.2 along c, with a harmonic mean of 13.5."]}, "run_times": {"this_property": ["r²SCAN single point with band energies, 11 runs (18 atoms, 405 k-points, spin-polarised): from 32 s (bands at 40 k-points) to 3.3 min (bands at 320 k-points) on 16 vCPUs, summing to 17 min.", "BoltzTraP2, band interpolation and Boltzmann transport, 5 runs (18 atoms, 22 bands): from 5 s (40 irreducible k-points) to 25 s (1,698 irreducible k-points) on 4 vCPUs, summing to 51 s.", "Together these used 4.5 vCPU-hours."]}}